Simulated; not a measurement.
{"formula": "Ca2ZrO4", "space_group": "Pbam", "property": "point defect", "of": {"defect": "Cl on O's site", "site": ["O", "4g", 0.2293, 0.0439, 0]}, "method": {"name": "r²SCAN supercell at one k-point, searched from several starting structures in PBEsol, corrected for its size, and set against HSE06's band edges", "program": "VASP 6.6.1, with our DFT code for the band edges and the permittivity, and pydefect 0.10.1 for the correction", "known_error": "Twenty donors' levels were 0.15 eV from measured ones on average, but the seven deeper than 0.1 eV were 0.4 off and the worst 1.4; formation energies were 0.5 eV off for Schottky and Frenkel pairs, nearly all in halides, and a like calculation of neutral oxygen vacancies was 0.8 eV off."}, "notes": ["Charges from +1 to −1 were calculated, in a supercell of 84 atoms whose images lie 11.4 Å apart. There, at one mean-value k-point, away from Γ, VASP relaxed eleven defect structures with PBEsol, and then, with r²SCAN, the best at each charge that the defect held. A relaxation stops, often at its first step in the second functional, once it is predicted to gain under 4 meV more in the first or 8 meV in the second, and that gain is counted. One that runs out of steps may have up to 50 meV left. The size correction (after Kumagai and Oba) uses a static permittivity of 13 to 25 by axis. Of two sites it is on the one that is lowest at a charge of +1, by 0.63 eV in PBEsol. Its other charges were started only there, and on another site its levels may differ.", "The remaining notes are on the crystal's structure and ground state.", "The gap in r²SCAN is typically 20 to 30% too narrow, by our tests."], "caution": "Some of these results are doubtful; see the notes after them.", "values": {"host_band_gap_eV": 5.46, "stable_charges": [1, 0], "further_charges_may_be_stable": true, "transition_levels": [{"charges": "+1/0", "above_valence_band_eV": 4.74, "below_conduction_band_eV": 0.73, "kind": "electron localised at the defect"}], "formation_energy_with_fermi_level_at_valence_band_top_eV": {"+1": -2.57, "0": 2.17}, "formation_energy_with_fermi_level_in_mid_gap_eV": 0.16, "growth_for_these_energies": {"favours_the_defect": "most", "chemical_potentials_from_elements_at_0_K_eV": {"Cl": -3.74, "O": -5.67}, "in_equilibrium_with": ["solid Zr₂O from OQMD", "solid Ca₄OCl₆ from the Materials Project"]}, "unpaired_electrons": {"+1": 0, "0": 1}, "capture_of_a_carrier": {"charge_before": 0, "captures": "hole", "zero_phonon_line_eV": 4.74, "relaxation_energy_eV": 1.02, "mean_phonon_energy_meV": 65, "huang_rhys_factor": 15.8, "classical_barrier_to_nonradiative_capture_eV": 3.37, "emission_peak_if_radiative_eV": 3.71, "emission_width_at_300_K_eV": 0.66}}, "structure": {"cell": {"a": 5.716, "b": 9.854, "c": 3.289}, "sites": [["Ca", "4g", 0.0667, 0.3197, 0], ["Zr", "2b", 0, 0, 0.5], ["O", "4g", 0.2293, 0.0439, 0], ["O", "4h", 0.1389, 0.8055, 0.5]], "relaxed_in": "r²SCAN", "starting_structure": "a calculated one from the Open Quantum Materials Database"}, "ground_state": {"method": "r²SCAN", "program": "our DFT code", "energy_above_hull_meV_per_atom": 0, "magnetic_order": "none"}, "notes_on_the_results": {"notes": ["Aligned by the mean electrostatic potential, HSE06's valence-band top lies 0.74 eV below r²SCAN's, and its conduction-band bottom 0.37 eV above r²SCAN's, whose gap is 4.36 eV with the supercell's settings. Unless it is said below, a deep level stays put while those edges move, so its depth changes by that edge's shift.", "At the level (+1/0) the electron is localised on a single Zr (one with 1 Cl and 5 O neighbours). Its energy is taken from the orbital that it fills, in the distorted cell with that orbital empty, since r²SCAN would spread it out, and moves with the conduction-band bottom from r²SCAN to HSE06. It isn't known whether the defect can turn negative, since no starting structure put a second electron into the first one's distortion.", "At a charge of +1, it has 3 Ca at 2.55 to 2.89 Å, 2 Zr at 2.63 Å and 6 O at 3.03 to 3.07 Å, where O had 2 Zr at 2.15 Å, 3 Ca at 2.35 to 2.87 Å and 6 O at 2.76 to 3.21 Å, and lies 0.3 Å off the site. At a charge of 0 the defect has the localised electron. 64% of its orbital is on one Zr, with 14% on another Zr nearby. The first Zr's 5 bonds to O, of 2.00 to 2.14 Å, lengthen by between 0.01 and 0.15 Å, and its bond to Cl, of 2.63 Å, hardly changes.", "At a charge of 0 the defect can capture a hole from the valence-band top, which frees 4.74 eV. The atoms then move, by 1.6 amu^½ Å in mass-weighted distance, and give 1.02 eV to phonons, so the emission peaks at 3.71 eV. Of that relaxation, 0.36 eV is the correction for the cell's size, mostly for the ions' polarisation beyond it. The motion and its forces are only those within the cell. By the forces that set off that motion, the phonons' mean energy is 65 meV, and so the Huang–Rhys factor is 16. That makes the band 0.61 eV wide at half its height in the cold, and 0.66 eV at 300 K. The two states' parabolas cross 3.4 eV up, which is the classical barrier to capture without light. Any error in HSE06's gap passes into these energies. Stiff modes rule the phonons' mean energy, so the Huang–Rhys factor is a lower bound. The hole is taken from its band's edge, though by this method it first traps itself in this crystal, by 0.45 eV, which would lower the zero-phonon line by as much. In our tests in GaN, this method's emission peaks were 0.15 to 0.9 eV too low.", "At a charge of −1 the extra electrons spread widely from each of the search's usual starting structures that settled in PBEsol, whose conduction band lies too low. So four distorted starting structures were relaxed again at a k-point where that band lies 0.32 eV higher. None gave a settled structure with those electrons localised in the gap. A DX centre isn't ruled out.", "By this method an electron also traps itself in the perfect crystal, by 0.38 eV, so no more than the rest of its depth binds it to the defect.", "Cl₂ and O₂ are taken as no richer than at 1000 K and 1 bar, and all else is at 0 K. With the Fermi level less than 2.57 eV above the valence-band top its energy is below zero, so it would form until it had pushed the Fermi level back.", "Only the nearest neighbours are listed, so longer bonds may be left out. HSE06 often makes so wide a gap too narrow, by a few tenths of an eV or, in the widest, by over 2 eV, so levels may lie further from one edge or both than is given, and one just inside the true gap may be missed. The edges' error also passes into the formation energies of charged states, and of those with a shallow or localised carrier.", "The remaining notes are on the crystal's structure and ground state.", "Learned potentials relaxed some other structures of this formula and put them higher, and DFT didn't calculate them, so one may still be lower."]}, "run_times": {"this_property": ["Our DFT code, r²SCAN single point (14 atoms, 60 k-points): 12 s on 4 vCPUs (Intel Xeon Platinum 8259CL).", "Our DFT code, HSE06 single point with band energies (14 atoms, 30 k-points, bands at 1 k-point): 30 s on 16 vCPUs (AMD EPYC).", "Our DFT code, r²SCAN single point with band energies (14 atoms, 135 k-points, bands at 4 k-points): 13 s on 4 vCPUs (Intel Xeon 6975P-C).", "Our DFT code, r²SCAN DFPT Γ-point phonons, permittivity and Born charges with their ground state (14 atoms, 60 k-points, further k-points of its own for the field's response): 68 s on 4 vCPUs (Intel Xeon 6975P-C).", "pydefect, finite-size charge corrections, 17 runs: 2 to 4 s each on 4 vCPUs (AMD EPYC), summing to 41 s.", "Its runs, timed or not, include those on the perfect crystal, and any on an element, but not those behind its hull of competing phases."]}}